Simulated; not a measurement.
{"formula": "BaMgSi", "space_group": "P4/nmm", "property": "surface energy and work function", "of": {"face": "(1 0 0)", "termination": "half a plane of BaMgSi, with BaMgSi at 2.33 Å beneath it as cut"}, "method": {"name": "r²SCAN on a slab", "program": "dft", "known_error": "In our r²SCAN tests, work functions were 0.2 eV too low on average and up to 0.7 (37 faces of 16 crystals), and five elements' mean surface energies within 21% of measurement; compounds' are untested."}, "notes": ["The surface stress is rough: in our test on one face of a metal, it went from 0.8 to 1.9 N/m with the mesh and the thickness.", "The cut leaves half of one plane on each side, and a face that ends in a whole plane can have very different values.", "The slab is bare and stoichiometric. A learned potential (PET-OMat) chose its cut and starting positions, from which r²SCAN relaxed it, with its middle held. A reconstruction may have been missed, and no other thickness was tried."], "caution": "The crystal's structure or ground state is in some doubt; see the notes after the results.", "structure": {"origin_choice": 2, "cell": {"a": 4.651, "c": 7.87}, "sites": [["Ba", "2c", 0.25, 0.25, 0.3381], ["Mg", "2a", 0.75, 0.25, 0], ["Si", "2c", 0.25, 0.25, 0.7976]], "relaxed_in": "r²SCAN", "starting_structure": "a measured one from the Crystallography Open Database", "slab": {"atoms": 36, "thickness_A": 14.0, "surface_cell": {"a": 4.65, "b": 15.74, "gamma": 90.0}}}, "values": {"surface_energy_J_per_m2": 0.93, "work_function_eV": 2.46, "tensile_surface_stress_averaged_over_directions_N_per_m": 0.7, "outer_atoms_move_out_from_slab_middle_A": {"Ba": -0.03, "Mg": -0.22, "Si": -0.28}}, "ground_state": {"method": "r²SCAN", "program": "dft", "energy_above_hull_meV_per_atom": 0, "magnetic_order": "none"}, "notes_on_the_results": {"notes": ["The cut breaks 10.9 Ba–Mg (3.53 Å), 10.9 Ba–Si (3.46 Å), 5.5 Ba–Ba (4.16 Å), 5.5 Mg–Mg (3.29 Å) and 5.5 Mg–Si (2.82 Å) bonds per nm², for the two new faces together.", "Another cut of this face gives 0.83 J/m².", "The remaining notes are on the crystal's structure and ground state.", "Learned potentials relaxed some other structures of this formula and put them higher, and DFT didn't calculate them, so one may still be lower."]}, "run_times": {"this_property": ["The learned potential PET-OMat, first guess at the structure, which DFT may not use (6 atoms): 8 s on 4 vCPUs (Intel Xeon).", "The learned potential PET-OMat, screening and relaxations of candidate slabs, 3 runs (at most 112 atoms): from 28 s (1 face) to 1.8 min (12 faces) on 16 vCPUs (Intel Xeon), summing to 2.9 min.", "r²SCAN relaxation in a fixed cell, 4 runs (cell with vacuum): from 11 s (12 atoms, 64 k-points, 4 steps) to 80 s (36 atoms, 24 k-points, 5 steps) on 16 vCPUs (AMD EPYC), summing to 2.4 min.", "r²SCAN single point, 4 runs: from 18 s (6 atoms, 1,296 k-points) to 38 s (6 atoms, 1,224 k-points) on 4 vCPUs (AMD EPYC), summing to 1.8 min.", "r²SCAN single point, 4 runs: from 17 s (12 atoms, 672 k-points) to 2.0 min (36 atoms, 48 k-points, cell with vacuum) on 16 vCPUs (AMD EPYC), summing to 3.0 min.", "Together these used 2.3 vCPU-hours.", "These runs were for 4 cuts of its faces together."]}}